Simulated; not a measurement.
{"formula": "SrMg4In8", "space_group": "I4/mmm", "property": "Bader charges", "method": {"name": "r²SCAN, with Bader's analysis of the density", "program": "our DFT code", "known_error": "In our tests on over 100 crystals, our DFT code's and VASP's mean charges of an element differed by 0.01 e in the median, and by about 0.3 e at most, in perchlorates, where our DFT code's match a calculation with all the electrons."}, "notes": ["Sites are numbered by element in the order of the structure's list, and are given only where an element's atoms differ by 0.05 e or more.", "A Bader charge is not an oxidation state: in a salt it's usually smaller, and in an alloy it also counts how the atoms share the space.", "Our own script averages the atoms' charges, and gives any maximum of the density on a bond between two like atoms of a non-metal or metalloid to those atoms.", "Electrons between the atoms, as in an electride, count as an atom's unless the density has a maximum there."], "values": {"mean_charges_e": {"Sr": 1.37, "Mg": 1.43, "In": -0.89}, "charges_of_unlike_sites_e": {"In1": -0.82, "In2": -0.95}, "mean_basin_volumes_Å3": {"Sr": 22.2, "Mg": 8.0, "In": 34.2}}, "structure": {"cell": {"a": 10.243, "c": 6.253}, "sites": [["Sr", "2a", 0, 0, 0], ["Mg", "8f", 0.25, 0.25, 0.25], ["In", "8i", 0.3465, 0, 0], ["In", "8j", 0.2796, 0.5, 0]], "relaxed_in": "r²SCAN", "starting_structure": "a calculated one from the Alexandria database"}, "ground_state": {"method": "r²SCAN", "program": "our DFT code", "energy_above_hull_meV_per_atom": 26, "magnetic_order": "none"}, "run_times": {"this_property": ["Our DFT code, r²SCAN single point with Bader charges (13 atoms, 256 k-points): 28 s on 4 vCPUs (AMD EPYC)."]}}